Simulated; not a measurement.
{"formula": "FrBi2S4", "space_group": "P-1", "property": "electric field gradients and quadrupole couplings", "method": {"name": "r²SCAN+rVV10", "program": "dft", "known_error": "In our tests on 74 crystals, 83 quadrupole couplings of various elements lay typically 10% from the measured ones, and within 25% four times in five, though small ones can be far off."}, "notes": ["The gradients are for atoms at rest. Vzz is the tensor's principal value of largest size. A coupling is the size of eQVzz/h, for the isotope's tabulated quadrupole moment Q (Stone, IAEA, INDC(NDS)-0833, 2021, and for Bi arXiv:2503.19488). A site's number counts its element's sites in the structure's order. The gradients are calculated with harder PAW data than usual, which can change the gradients at elements other than Bi by about a tenth.", "Spin–orbit coupling is left out, which can move the gradients at and beside Bi. In our tests it moved some heavy elements' by next to nothing, and Bi's in Bi₂Se₃ by over half.", "The remaining notes are on the crystal's structure and ground state.", "Nearly all the compounds of Fr from which the hull is built are copies of like elements' compounds, so a missing competing phase is likelier than usual.", "Without spin–orbit coupling, the gap in r²SCAN+rVV10 of a compound of Pb, Bi or Po can be far wider than the real one, as it is in PbTe and Bi₂Te₃.", "With spin–orbit coupling a gap in r²SCAN+rVV10 is usually too narrow, so it needn't be nearer the real one than the gap without."], "caution": "Some of these results are doubtful; see the notes after them.", "structure": {"cell": {"a": 6.18, "b": 7.051, "c": 10.174, "alpha": 81.08, "beta": 88.13, "gamma": 71.64}, "sites": [["Fr", "2i", 0.181, 0.1695, 0.061], ["Bi", "2i", 0.1509, 0.1857, 0.5541], ["Bi", "2i", 0.442, 0.5873, 0.6829], ["S", "2i", 0.0689, 0.4938, 0.7025], ["S", "2i", 0.2549, 0.8319, 0.412], ["S", "2i", 0.2978, 0.9285, 0.7697], ["S", "2i", 0.4011, 0.5861, 0.0675]], "relaxed_in": "r²SCAN+rVV10", "starting_structure": "a guess, made by putting other elements into another crystal's structure, with its cell estimated from like compounds, by learned potentials and a fit to DFT's volumes"}, "values": {"sites": {"Fr": {"Vzz_1e21_V_per_m2": 9.73, "asymmetry": 0.47}, "Bi1": {"Vzz_1e21_V_per_m2": -33.5, "asymmetry": 0.54, "Vzz_axis": "at 32° to its shortest bond (to S)", "isotope": "209Bi", "quadrupole_coupling_size_MHz": 341, "highest_NQR_line_MHz": 55.5}, "Bi2": {"Vzz_1e21_V_per_m2": -25.8, "asymmetry": 0.9, "Vzz_axis": "at 56° to its shortest bond (to S)", "isotope": "209Bi", "quadrupole_coupling_size_MHz": 263, "highest_NQR_line_MHz": 40.9}, "S1": {"Vzz_1e21_V_per_m2": 9.52, "asymmetry": 0.88, "isotope": "33S", "quadrupole_coupling_size_MHz": 16.0, "highest_NQR_line_MHz": 8.96}, "S2": {"Vzz_1e21_V_per_m2": 9.93, "asymmetry": 0.46, "isotope": "33S", "quadrupole_coupling_size_MHz": 16.7, "highest_NQR_line_MHz": 8.63}, "S3": {"Vzz_1e21_V_per_m2": -11.0, "asymmetry": 0.66, "isotope": "33S", "quadrupole_coupling_size_MHz": 18.4, "highest_NQR_line_MHz": 9.85}, "S4": {"Vzz_1e21_V_per_m2": 24.0, "asymmetry": 0.67, "isotope": "33S", "quadrupole_coupling_size_MHz": 40.3, "highest_NQR_line_MHz": 21.6}}}, "ground_state": {"method": "r²SCAN+rVV10", "program": "dft", "energy_above_hull_meV_per_atom": 31, "magnetic_order": "none"}, "notes_on_the_results": {"notes": ["By Löwdin's projections, Bi1's p orbital along the axis of Vzz holds 0.82 electrons, and the two across it 0.72 each on average; Bi2's p orbital along the axis of Vzz holds 0.84 electrons, and the two across it 0.73 each on average. These counts move charge from anions to cations, so they compare only between sites with like neighbours, and to about 0.03 electron. In our tests an imbalance of under 0.2 electron followed the gradient poorly.", "Where the asymmetry is near 1, Vzz's sign and axis say little."]}, "run_times": {"this_property": ["r²SCAN+rVV10 single point with electric field gradients (14 atoms, 100 k-points, 800 eV cutoff): 30 s on 16 vCPUs (AMD EPYC).", "r²SCAN+rVV10 single point (14 atoms, 100 k-points): 38 s on 16 vCPUs (Intel Xeon).", "Together these used 18 vCPU-minutes."]}}